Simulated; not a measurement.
{"material": "RhSn₂ on 4H-SiC(0001)", "family": "contacts to silicon carbide", "design": {"semiconductor": "4H-SiC", "face": "(0001)", "contact": "RhSn2"}, "name": "RhSn₂ on 4H-SiC(0001)", "semiconductor": "4H-SiC", "semiconductor_face": "(0001)", "contact": "RhSn2", "contact_structure": "relaxed from COD 1523795", "contact_space_group": "I4/mcm", "spin": "none, so any magnetic order is left out", "terminating_element": null, "segregated_element": null, "method": "Periodic cells of alternating semiconductor and contact, each with two interfaces and its own orientation of the contact, which takes the strain. The learned potential PET-MAD chose each cell's endings and arrangement. Our DFT code then relaxed all but the semiconductor's middle in r²SCAN (PAW, 480 eV). A barrier joins r²SCAN's Fermi level to the bulk's HSE06 band edges through the electrostatic potential in that middle, with spin–orbit coupling in the valence edge. It is the named face's, and the interface energy is the mean of that face's and the opposite one's. The interface energy is against the bulk semiconductor and the strained contact, whose strain energy is the learned potential's, at the chemical potentials given, which are in the middle of any range that is left free, and against the pure element for any added atoms. That with no reservoir has each cell at the potentials that favour it least, of those that the two crystals allow. A relaxation has settled once its forces are under 0.12 eV/Å and the next step promises under 0.03 eV, or once they are under 0.35 eV/Å and two steps have gained under 0.03 eV.", "check_against_measurements": {"summary": "This method failed its comparison with measurements on such contacts. Against 8 published barriers of cleanly laid or reacted contacts on bare 6H-SiC, it was 0.39 eV off (root mean square), and 0.18 eV too high on average. Seven more, on oxygen-covered 3C-SiC, were 0.71 eV too low. Over all 15, the difference between two contacts was 0.51 eV off, which is worse than the 0.41 eV of predicting none, and had the right sign in only 12 of 23 pairs that differ by 0.2 eV or more. Most compounds, and interface energies, are unchecked. The calculated gaps are 0.11 to 0.14 eV under the measured ones in Hara's thesis (Kyoto University). So these values are this method's, and aren't known to be a real contact's.", "properties": {}}, "notes": ["on this polar face the barrier is rough, as the potential's slope in the semiconductor's middle is followed in a straight line to the face", "every interface is clean and at 0 K; the search lets the outer 3 to 4 Å of each crystal mix, which for a reactive metal can take up most or all of the contact, as that may be only 11 Å thick", "the search is short and can miss the lowest arrangement, and the barriers have no image lowering or band bending", "the k-mesh is shifted to leave out the zone's centre, so states at a band's very edge aren't sampled; a negative barrier means that the Fermi level lies in the band, and its size is rough", "VASP supplied the band edges' small steps from the k-mesh to the true extrema, and the spin–orbit shift", "the search could add or remove outer atoms, so the element that meets the contact needn't be the one that usually ends this face"], "electron_barrier_eV": 1.62, "hole_barrier_eV": 1.51, "hse06_band_gap_eV": 3.14, "interface_energy_J_per_m2": 1.35, "interface_energy_with_no_reservoir_J_per_m2": 2.25, "values_are": "means over the cells", "cells_without_a_result": 0, "barrier_standard_error_eV": 0.16, "barrier_standard_error_is": "from the 0.27 eV by which such a contact's cells usually scatter", "chemical_potentials_against_the_elements_eV": {"Si": -0.36, "C": -0.36, "Rh": -0.66, "Sn": -0.33}, "cells": [{"contact_face": "(112)", "contact_strains_percent": [1.5, -0.8], "area_angstrom2": 49.2, "formula": "C54Rh15Si60Sn20", "electron_barrier_eV": 1.69, "hole_barrier_eV": 1.45, "interface_energy_J_per_m2": 1.37, "rough_electron_barrier_at_the_opposite_face_eV": 1.47, "k_mesh": [6, 4, 1], "largest_force_eV_per_angstrom": 0.071, "relaxation_settled": true, "thickest_mixed_layer_angstrom": 0.0, "contact_atoms": 35, "contact_atoms_over_3.6_angstrom_from_the_semiconductors": 23, "structure_from_the_learned_potential": {"lattice_angstrom": [[0.0, 5.327, 0.0], [-9.227, 0.0, 0.0], [3.877, 1.492, 38.64]], "species": ["Sn", "Rh", "Rh", "Sn", "Sn", "Sn", "Sn", "Rh", "Rh", "Rh", "Rh", "Si", "Si", "Si", "Si", "Si", "Si", "C", "C", "C", "C", "C", "C", "Si", "Si", "Si", "Si", "Si", "Si", "C", "C", "C", "C", "C", "C", "Si", "Si", "Si", "Si", "Si", "Si", "C", "C", "C", "C", "C", "C", "Si", "Si", "Si", "Si", "Si", "Si", "C", "C", "C", "C", "C", "C", "Si", "Si", "Si", "Si", "Si", "Si", "C", "C", "C", "C", "C", "C", "Si", "Si", "Si", "Si", "Si", "Si", "C", "C", "C", "C", "C", "C", "Si", "Si", "Si", "Si", "Si", "Si", "C", "C", "C", "C", "C", "C", "Si", "Si", "Si", "Si", "Si", "Si", "C", "C", "C", "C", "C", "C", "Si", "Si", "Si", "Si", "Si", "Si", "C", "C", "C", "C", "C", "C", "Si", "Si", "Si", "Si", "Si", "Si", "Rh", "Sn", "Sn", "Rh", "Rh", "Sn", "Sn", "Rh", "Sn", "Sn", "Rh", "Sn", "Sn", "Rh", "Rh", "Sn", "Sn", "Sn", "Sn", "Rh", "Rh", "Sn", "Sn", "Sn"], "cartesian_positions_angstrom": [[-6.728, 3.79, -16.77], [-9.032, 2.283, -16.344], [-4.476, 2.2, -16.247], [-3.709, 4.814, -16.02], [-0.446, 4.889, -15.962], [-6.755, 1.181, -15.06], [-2.104, 1.91, -14.916], [-8.022, 4.49, -13.733], [-4.374, 0.864, -13.675], [-9.015, 1.858, -13.601], [-3.533, 3.569, -13.574], [-6.044, 5.027, -12.435], [-1.476, 2.98, -12.345], [-0.316, 0.066, -12.226], [-2.785, 5.267, -12.209], [-7.427, 2.757, -12.214], [-5.016, 2.544, -12.195], [-6.145, 5.297, -10.484], [-1.54, 2.694, -10.432], [-4.632, 2.621, -10.359], [-0.006, 0.02, -10.364], [-3.062, 5.31, -10.355], [-7.688, 2.68, -10.354], [-3.071, 1.775, -9.789], [-4.617, 4.418, -9.788], [-0.007, 1.799, -9.782], [-7.685, 4.456, -9.784], [-6.164, 1.742, -9.763], [-1.528, 4.445, -9.723], [-4.618, 4.435, -7.89], [-3.07, 1.776, -7.889], [-7.685, 4.445, -7.886], [-9.232, 1.785, -7.882], [-6.158, 1.755, -7.875], [-1.536, 4.437, -7.851], [-6.152, 3.544, -7.253], [-4.611, 0.882, -7.25], [-3.079, 3.548, -7.242], [-7.696, 0.886, -7.241], [-1.537, 0.893, -7.24], [-9.221, 3.553, -7.237], [-9.224, 3.552, -5.347], [-1.538, 0.89, -5.348], [-6.152, 3.549, -5.356], [-7.692, 0.887, -5.349], [-3.078, 3.551, -5.35], [-4.612, 0.886, -5.354], [-7.688, 4.439, -4.724], [-9.228, 1.776, -4.722], [-4.615, 4.438, -4.726], [-6.151, 1.774, -4.727], [-1.538, 4.439, -4.725], [-3.076, 1.775, -4.724], [-7.69, 4.44, -2.836], [-9.227, 1.776, -2.836], [-4.614, 4.44, -2.836], [-6.152, 1.776, -2.836], [-1.538, 4.44, -2.836], [-3.076, 1.776, -2.836], [-6.152, 5.327, -2.205], [-7.69, 2.664, -2.205], [-3.076, 5.327, -2.205], [-4.614, 2.664, -2.205], [0.0, 0.0, -2.205], [-1.538, 2.664, -2.205], [-6.152, 5.327, -0.312], [-7.69, 2.664, -0.312], [-3.076, 5.327, -0.312], [-4.614, 2.664, -0.312], [0.0, 0.0, -0.312], [-1.538, 2.664, -0.312], [-7.69, 4.44, 0.312], [-9.227, 1.776, 0.312], [-4.614, 4.44, 0.312], [-6.152, 1.776, 0.312], [-1.538, 4.44, 0.312], [-3.076, 1.776, 0.312], [-7.69, 4.44, 2.199], [-9.227, 1.776, 2.199], [-4.614, 4.44, 2.199], [-6.152, 1.776, 2.199], [-1.538, 4.44, 2.199], [-3.076, 1.776, 2.199], [-9.227, 3.552, 2.83], [-1.538, 0.888, 2.83], [-6.152, 3.552, 2.83], [-7.69, 0.888, 2.83], [-3.076, 3.552, 2.83], [-4.614, 0.888, 2.83], [-9.227, 3.562, 4.717], [-1.539, 0.895, 4.724], [-6.146, 3.547, 4.73], [-7.683, 0.893, 4.725], [-3.082, 3.549, 4.729], [-4.614, 0.882, 4.734], [-7.68, 4.442, 5.335], [-9.225, 1.789, 5.33], [-4.616, 4.436, 5.372], [-6.144, 1.772, 5.366], [-1.547, 4.443, 5.335], [-3.08, 1.773, 5.359], [-7.68, 4.445, 7.217], [-1.551, 4.443, 7.215], [-9.222, 1.797, 7.214], [-3.078, 1.766, 7.254], [-6.14, 1.77, 7.272], [-4.618, 4.436, 7.278], [-9.229, 5.332, 7.781], [-7.678, 2.683, 7.848], [-1.549, 2.673, 7.848], [-3.077, 5.319, 7.912], [-4.594, 2.663, 7.916], [-6.162, 5.315, 7.917], [-0.008, 0.027, 9.623], [-1.543, 2.674, 9.748], [-7.674, 2.7, 9.764], [-3.068, 5.287, 9.821], [-4.572, 2.654, 9.824], [-6.204, 5.308, 9.853], [-9.219, 1.776, 10.199], [-6.144, 1.786, 10.349], [-1.455, 4.452, 10.403], [-7.824, 4.462, 10.483], [-3.023, 1.721, 10.502], [-4.632, 4.439, 10.561], [-0.085, 4.522, 12.527], [-0.091, 1.851, 12.8], [-5.368, 1.925, 12.846], [-2.752, 1.128, 12.825], [-4.901, 4.554, 12.971], [-2.511, 3.661, 13.177], [-7.311, 4.501, 14.201], [-0.558, 3.085, 15.186], [-1.302, 0.384, 15.262], [-4.319, 0.383, 15.316], [-5.315, 3.05, 15.358], [-7.481, 1.626, 15.899], [-2.825, 2.991, 16.76], [-0.475, 1.537, 17.635], [-5.052, 1.536, 17.673], [-8.925, 4.19, 17.625], [-5.94, 4.199, 17.691], [-2.781, 0.114, 18.474], [-7.413, 1.453, 19.237], [-5.091, 0.04, 20.019], [-0.467, 0.052, 20.081], [-4.284, 2.658, 20.067], [-1.328, 2.678, 20.049], [-7.427, 3.978, 20.737]]}, "structure_relaxed_in_r2scan": {"lattice_angstrom": [[0.0, 5.327, 0.0], [-9.227, 0.0, 0.0], [3.848, 1.586, 38.687]], "species": ["Sn", "Rh", "Rh", "Sn", "Sn", "Sn", "Sn", "Rh", "Rh", "Rh", "Rh", "Si", "Si", "Si", "Si", "Si", "Si", "C", "C", "C", "C", "C", "C", "Si", "Si", "Si", "Si", "Si", "Si", "C", "C", "C", "C", "C", "C", "Si", "Si", "Si", "Si", "Si", "Si", "C", "C", "C", "C", "C", "C", "Si", "Si", "Si", "Si", "Si", "Si", "C", "C", "C", "C", "C", "C", "Si", "Si", "Si", "Si", "Si", "Si", "C", "C", "C", "C", "C", "C", "Si", "Si", "Si", "Si", "Si", "Si", "C", "C", "C", "C", "C", "C", "Si", "Si", "Si", "Si", "Si", "Si", "C", "C", "C", "C", "C", "C", "Si", "Si", "Si", "Si", "Si", "Si", "C", "C", "C", "C", "C", "C", "Si", "Si", "Si", "Si", "Si", "Si", "C", "C", "C", "C", "C", "C", "Si", "Si", "Si", "Si", "Si", "Si", "Rh", "Sn", "Sn", "Rh", "Rh", "Sn", "Sn", "Rh", "Sn", "Sn", "Rh", "Sn", "Sn", "Rh", "Rh", "Sn", "Sn", "Sn", "Sn", "Rh", "Rh", "Sn", "Sn", "Sn"], "cartesian_positions_angstrom": [[-6.73, 3.718, -16.786], [-9.021, 2.134, -16.373], [-4.478, 2.112, -16.271], [-3.753, 4.754, -16.067], [-0.426, 4.752, -16.029], [-6.745, 1.121, -15.115], [-2.078, 1.845, -14.934], [-8.008, 4.519, -13.708], [-4.348, 0.85, -13.659], [-8.997, 1.88, -13.586], [-3.519, 3.544, -13.609], [-6.068, 5.093, -12.403], [-1.484, 2.984, -12.34], [-0.286, 0.088, -12.214], [-2.788, 5.225, -12.216], [-7.413, 2.788, -12.21], [-4.981, 2.537, -12.195], [-6.15, 5.319, -10.461], [-1.54, 2.707, -10.43], [-4.634, 2.639, -10.356], [-0.009, 0.031, -10.353], [-3.058, 5.32, -10.361], [-7.68, 2.697, -10.353], [-3.072, 1.786, -9.792], [-4.617, 4.432, -9.784], [-0.004, 1.813, -9.781], [-7.689, 4.467, -9.77], [-6.162, 1.763, -9.746], [-1.53, 4.455, -9.714], [-4.617, 4.443, -7.888], [-3.071, 1.783, -7.89], [-7.688, 4.456, -7.877], [-9.232, 1.793, -7.881], [-6.157, 1.767, -7.865], [-1.536, 4.444, -7.846], [-6.154, 3.556, -7.25], [-4.611, 0.889, -7.249], [-3.079, 3.553, -7.243], [-7.697, 0.895, -7.238], [-1.538, 0.901, -7.241], [-9.222, 3.559, -7.236], [-9.225, 3.555, -5.345], [-1.538, 0.894, -5.348], [-6.152, 3.554, -5.353], [-7.693, 0.891, -5.346], [-3.078, 3.553, -5.349], [-4.612, 0.889, -5.352], [-7.689, 4.442, -4.723], [-9.228, 1.779, -4.721], [-4.614, 4.441, -4.725], [-6.152, 1.778, -4.726], [-1.538, 4.443, -4.725], [-3.077, 1.778, -4.723], [-7.69, 4.44, -2.836], [-9.227, 1.776, -2.836], [-4.614, 4.44, -2.836], [-6.152, 1.776, -2.836], [-1.538, 4.44, -2.836], [-3.076, 1.776, -2.836], [-6.152, 5.327, -2.205], [-7.69, 2.664, -2.205], [-3.076, 5.327, -2.205], [-4.614, 2.664, -2.205], [0.0, 0.0, -2.205], [-1.538, 2.664, -2.205], [-6.152, 5.327, -0.312], [-7.69, 2.664, -0.312], [-3.076, 5.327, -0.312], [-4.614, 2.664, -0.312], [0.0, 0.0, -0.312], [-1.538, 2.664, -0.312], [-7.69, 4.44, 0.312], [-9.227, 1.776, 0.312], [-4.614, 4.44, 0.312], [-6.152, 1.776, 0.312], [-1.538, 4.44, 0.312], [-3.076, 1.776, 0.312], [-7.69, 4.44, 2.199], [-9.227, 1.776, 2.199], [-4.614, 4.44, 2.199], [-6.152, 1.776, 2.199], [-1.538, 4.44, 2.199], [-3.076, 1.776, 2.199], [-9.227, 3.552, 2.83], [-1.538, 0.888, 2.83], [-6.152, 3.552, 2.83], [-7.69, 0.888, 2.83], [-3.076, 3.552, 2.83], [-4.614, 0.888, 2.83], [-9.226, 3.568, 4.715], [-1.537, 0.9, 4.72], [-6.148, 3.554, 4.728], [-7.685, 0.899, 4.724], [-3.082, 3.558, 4.726], [-4.614, 0.892, 4.73], [-7.682, 4.45, 5.34], [-9.224, 1.797, 5.334], [-4.618, 4.448, 5.366], [-6.147, 1.78, 5.364], [-1.544, 4.451, 5.334], [-3.077, 1.781, 5.354], [-7.684, 4.46, 7.224], [-1.545, 4.459, 7.21], [-9.22, 1.812, 7.214], [-3.074, 1.782, 7.245], [-6.142, 1.785, 7.267], [-4.623, 4.453, 7.268], [-9.231, 5.354, 7.803], [-7.677, 2.698, 7.86], [-1.543, 2.693, 7.846], [-3.074, 5.329, 7.89], [-4.597, 2.68, 7.9], [-6.167, 5.333, 7.921], [-0.008, 0.058, 9.651], [-1.533, 2.711, 9.737], [-7.675, 2.717, 9.774], [-3.07, 5.303, 9.795], [-4.577, 2.677, 9.804], [-6.204, 5.326, 9.867], [-9.22, 1.809, 10.238], [-6.146, 1.803, 10.35], [-1.458, 4.486, 10.428], [-7.831, 4.474, 10.507], [-3.021, 1.755, 10.412], [-4.625, 4.455, 10.548], [-0.134, 4.432, 12.587], [-0.091, 1.749, 12.821], [-5.318, 1.874, 12.834], [-2.736, 0.93, 12.571], [-4.92, 4.488, 12.957], [-2.562, 3.427, 13.233], [-7.336, 4.359, 14.262], [-0.527, 3.011, 15.202], [-1.33, 0.328, 15.275], [-4.311, 0.329, 15.302], [-5.284, 2.959, 15.347], [-7.466, 1.528, 15.956], [-2.827, 2.926, 16.751], [-0.478, 1.522, 17.668], [-5.077, 1.509, 17.707], [-8.918, 4.167, 17.633], [-5.942, 4.17, 17.678], [-2.79, 0.074, 18.467], [-7.411, 1.429, 19.287], [-5.091, 0.014, 20.055], [-0.468, 0.021, 20.084], [-4.259, 2.645, 20.068], [-1.336, 2.671, 20.058], [-7.436, 3.947, 20.748]]}}, {"contact_face": "(101)", "contact_strains_percent": [5.0, -1.3], "area_angstrom2": 57.4, "formula": "C63Rh17Si70Sn26", "electron_barrier_eV": 1.61, "hole_barrier_eV": 1.52, "interface_energy_J_per_m2": 1.34, "rough_electron_barrier_at_the_opposite_face_eV": 1.42, "k_mesh": [6, 4, 1], "largest_force_eV_per_angstrom": 0.066, "relaxation_settled": true, "thickest_mixed_layer_angstrom": 0.0, "contact_atoms": 43, "contact_atoms_over_3.6_angstrom_from_the_semiconductors": 30, "structure_from_the_learned_potential": {"lattice_angstrom": [[0.0, 5.327, 0.0], [-10.765, -2.664, 0.0], [5.039, 1.16, 39.798]], "species": ["Sn", "Rh", "Sn", "Rh", "Sn", "Sn", "Sn", "Sn", "Rh", "Rh", "Rh", "Rh", "Si", "Si", "Si", "Si", "Si", "Si", "Si", "C", "C", "C", "C", "C", "C", "C", "Si", "Si", "Si", "Si", "Si", "Si", "Si", "C", "C", "C", "C", "C", "C", "C", "Si", "Si", "Si", "Si", "Si", "Si", "Si", "C", "C", "C", "C", "C", "C", "C", "Si", "Si", "Si", "Si", "Si", "Si", "Si", "C", "C", "C", "C", "C", "C", "C", "Si", "Si", "Si", "Si", "Si", "Si", "Si", "C", "C", "C", "C", "C", "C", "C", "Si", "Si", "Si", "Si", "Si", "Si", "Si", "C", "C", "C", "C", "C", "C", "C", "Si", "Si", "Si", "Si", "Si", "Si", "Si", "C", "C", "C", "C", "C", "C", "C", "Si", "Si", "Si", "Si", "Si", "Si", "Si", "C", "C", "C", "C", "C", "C", "C", "Si", "Si", "Si", "Si", "Si", "Si", "Si", "C", "C", "C", "C", "C", "C", "C", "Si", "Si", "Si", "Si", "Si", "Si", "Si", "Rh", "Sn", "Sn", "Rh", "Sn", "Rh", "Sn", "Sn", "Sn", "Rh", "Rh", "Sn", "Sn", "Sn", "Sn", "Rh", "Rh", "Sn", "Sn", "Sn", "Sn", "Rh", "Rh", "Sn", "Sn", "Sn", "Sn", "Rh", "Rh", "Sn", "Sn"], "cartesian_positions_angstrom": [[-7.572, 1.846, -16.535], [-10.554, 1.878, -16.417], [-2.218, 3.159, -16.146], [-5.05, 3.206, -16.262], [-9.705, -0.703, -16.027], [-4.371, 0.596, -15.896], [-7.164, -1.033, -14.765], [-0.805, 0.426, -14.291], [-6.12, 2.027, -13.772], [-3.068, 1.606, -13.738], [-0.065, 3.111, -13.742], [-4.9, -0.661, -13.593], [-4.512, 2.786, -12.295], [-1.824, 3.024, -12.261], [-10.213, 2.28, -12.268], [-9.005, 0.019, -12.257], [-7.864, 2.465, -12.248], [-6.512, 0.227, -12.233], [-3.041, -0.202, -12.224], [-10.728, 2.606, -10.448], [-1.554, 2.664, -10.415], [-4.613, 2.682, -10.409], [-6.191, 0.03, -10.376], [-9.229, -0.038, -10.373], [-7.68, 2.659, -10.364], [-3.081, 0.024, -10.356], [-0.01, 1.745, -9.835], [-4.632, -0.863, -9.78], [-1.532, 4.435, -9.778], [-3.081, 1.79, -9.765], [-6.148, 1.795, -9.75], [-7.698, -0.899, -9.736], [-9.207, 1.741, -9.729], [-0.007, 1.759, -7.918], [-1.53, 4.439, -7.888], [-4.622, -0.882, -7.886], [-3.079, 1.782, -7.879], [-6.147, 1.782, -7.866], [-9.226, 1.764, -7.858], [-7.691, -0.893, -7.859], [-1.538, 0.886, -7.252], [-3.077, 3.557, -7.25], [-10.769, 0.871, -7.251], [-9.236, -1.78, -7.242], [-4.612, 0.891, -7.239], [-6.15, 3.554, -7.23], [-7.684, 0.884, -7.229], [-1.537, 0.887, -5.357], [-9.231, -1.777, -5.35], [-10.767, 0.881, -5.356], [-6.149, 3.552, -5.343], [-7.687, 0.887, -5.343], [-3.076, 3.554, -5.356], [-4.612, 0.889, -5.348], [-10.767, -0.89, -4.723], [-7.69, -0.89, -4.721], [-9.23, 1.773, -4.724], [-4.612, -0.887, -4.721], [-6.15, 1.776, -4.72], [-1.538, 4.438, -4.727], [-3.074, 1.777, -4.726], [-10.765, -0.888, -2.836], [-7.69, -0.888, -2.836], [-9.227, 1.776, -2.836], [-4.614, -0.888, -2.836], [-6.152, 1.776, -2.836], [-1.538, 4.44, -2.836], [-3.076, 1.776, -2.836], [-9.227, 0.0, -2.205], [-6.152, 0.0, -2.205], [-7.69, 2.664, -2.205], [-3.076, 0.0, -2.205], [-4.614, 2.664, -2.205], [0.0, 0.0, -2.205], [-1.538, 2.664, -2.205], [-9.227, 0.0, -0.312], [-6.152, 0.0, -0.312], [-7.69, 2.664, -0.312], [-3.076, 0.0, -0.312], [-4.614, 2.664, -0.312], [0.0, 0.0, -0.312], [-1.538, 2.664, -0.312], [-10.765, -0.888, 0.312], [-7.69, -0.888, 0.312], [-9.227, 1.776, 0.312], [-4.614, -0.888, 0.312], [-6.152, 1.776, 0.312], [-1.538, 4.44, 0.312], [-3.076, 1.776, 0.312], [-10.765, -0.888, 2.199], [-7.69, -0.888, 2.199], [-9.227, 1.776, 2.199], [-4.614, -0.888, 2.199], [-6.152, 1.776, 2.199], [-1.538, 4.44, 2.199], [-3.076, 1.776, 2.199], [-1.538, 0.888, 2.83], [-9.227, -1.776, 2.83], [-10.765, 0.888, 2.83], [-6.152, 3.552, 2.83], [-7.69, 0.888, 2.83], [-3.076, 3.552, 2.83], [-4.614, 0.888, 2.83], [-1.536, 0.894, 4.724], [-9.225, -1.777, 4.728], [-10.765, 0.892, 4.728], [-6.153, 3.55, 4.731], [-7.69, 0.884, 4.732], [-3.076, 3.555, 4.724], [-4.617, 0.89, 4.725], [-10.759, -0.885, 5.347], [-7.69, -0.892, 5.359], [-9.226, 1.775, 5.351], [-4.615, -0.886, 5.345], [-6.155, 1.774, 5.358], [-1.54, 4.448, 5.342], [-3.078, 1.777, 5.341], [-4.611, -0.888, 7.23], [-3.077, 1.775, 7.226], [-1.542, 4.456, 7.231], [-6.156, 1.771, 7.254], [-10.751, -0.881, 7.242], [-9.226, 1.777, 7.247], [-7.69, -0.895, 7.26], [-1.541, 2.674, 7.826], [-4.608, 2.67, 7.862], [-3.09, 0.006, 7.88], [-6.142, -0.016, 7.878], [-10.761, 2.665, 7.86], [-7.698, 2.655, 7.897], [-9.214, 0.016, 7.89], [-1.534, 2.693, 9.704], [-4.601, 2.664, 9.74], [-3.113, 0.008, 9.786], [-6.14, -0.038, 9.771], [-0.001, 5.346, 9.764], [-7.703, 2.64, 9.818], [-9.202, 0.038, 9.814], [-3.058, 1.801, 10.416], [-0.003, 1.808, 10.28], [-6.127, 1.746, 10.324], [-1.559, 4.461, 10.338], [-7.669, -0.903, 10.408], [-4.62, -0.931, 10.534], [-9.261, 1.818, 10.584], [-2.638, 2.155, 12.712], [-5.193, 1.369, 12.73], [-10.696, -0.38, 12.83], [-9.773, 2.212, 12.981], [-2.053, -0.461, 12.924], [-4.726, 4.085, 12.975], [-7.516, -1.491, 13.031], [-8.165, 0.937, 14.549], [-3.209, 2.43, 15.197], [-0.815, 3.601, 15.024], [-5.898, 2.402, 15.164], [-5.263, -0.291, 15.48], [-10.623, -1.877, 15.436], [-7.951, -1.834, 16.835], [-2.504, -0.406, 16.851], [-7.293, 0.79, 17.129], [-1.532, 2.084, 17.315], [-4.923, 2.124, 17.731], [-10.011, 0.828, 17.47], [-5.543, -0.662, 19.08], [-10.742, -1.987, 18.952], [-3.141, 0.734, 19.261], [-8.264, -0.639, 19.412], [-2.246, 3.331, 19.668], [-7.68, 2.0, 19.753], [-4.918, 1.924, 21.01], [-10.314, 0.612, 21.074], [-4.005, -0.815, 21.444], [-9.695, -2.046, 21.428], [-1.679, 0.538, 21.773], [-7.27, -0.813, 21.974]]}, "structure_relaxed_in_r2scan": {"lattice_angstrom": [[0.0, 5.327, 0.0], [-10.765, -2.664, 0.0], [5.044, 1.224, 39.796]], "species": ["Sn", "Rh", "Sn", "Rh", "Sn", "Sn", "Sn", "Sn", "Rh", "Rh", "Rh", "Rh", "Si", "Si", "Si", "Si", "Si", "Si", "Si", "C", "C", "C", "C", "C", "C", "C", "Si", "Si", "Si", "Si", "Si", "Si", "Si", "C", "C", "C", "C", "C", "C", "C", "Si", "Si", "Si", "Si", "Si", "Si", "Si", "C", "C", "C", "C", "C", "C", "C", "Si", "Si", "Si", "Si", "Si", "Si", "Si", "C", "C", "C", "C", "C", "C", "C", "Si", "Si", "Si", "Si", "Si", "Si", "Si", "C", "C", "C", "C", "C", "C", "C", "Si", "Si", "Si", "Si", "Si", "Si", "Si", "C", "C", "C", "C", "C", "C", "C", "Si", "Si", "Si", "Si", "Si", "Si", "Si", "C", "C", "C", "C", "C", "C", "C", "Si", "Si", "Si", "Si", "Si", "Si", "Si", "C", "C", "C", "C", "C", "C", "C", "Si", "Si", "Si", "Si", "Si", "Si", "Si", "C", "C", "C", "C", "C", "C", "C", "Si", "Si", "Si", "Si", "Si", "Si", "Si", "Rh", "Sn", "Sn", "Rh", "Sn", "Rh", "Sn", "Sn", "Sn", "Rh", "Rh", "Sn", "Sn", "Sn", "Sn", "Rh", "Rh", "Sn", "Sn", "Sn", "Sn", "Rh", "Rh", "Sn", "Sn", "Sn", "Sn", "Rh", "Rh", "Sn", "Sn"], "cartesian_positions_angstrom": [[-7.561, 1.875, -16.537], [-10.48, 1.883, -16.41], [-2.173, 3.178, -16.206], [-4.974, 3.153, -16.216], [-9.672, -0.706, -16.045], [-4.273, 0.546, -15.89], [-7.143, -1.004, -14.803], [-0.792, 0.456, -14.329], [-6.12, 2.073, -13.742], [-3.05, 1.565, -13.733], [-0.018, 3.159, -13.746], [-4.935, -0.647, -13.579], [-4.481, 2.796, -12.295], [-1.785, 2.998, -12.278], [-10.2, 2.326, -12.276], [-9.022, 0.063, -12.239], [-7.845, 2.471, -12.222], [-6.516, 0.253, -12.238], [-3.037, -0.231, -12.228], [-10.723, 2.614, -10.448], [-1.548, 2.662, -10.416], [-4.611, 2.684, -10.41], [-6.196, 0.04, -10.38], [-9.228, -0.024, -10.357], [-7.68, 2.671, -10.346], [-3.079, 0.016, -10.361], [-0.008, 1.752, -9.827], [-4.63, -0.86, -9.785], [-1.528, 4.432, -9.783], [-3.076, 1.785, -9.774], [-6.144, 1.801, -9.747], [-7.699, -0.886, -9.728], [-9.21, 1.753, -9.714], [-0.007, 1.761, -7.91], [-1.528, 4.44, -7.889], [-4.624, -0.879, -7.888], [-3.077, 1.784, -7.883], [-6.144, 1.784, -7.864], [-9.224, 1.772, -7.848], [-7.688, -0.888, -7.852], [-1.539, 0.887, -7.254], [-3.077, 3.559, -7.257], [-10.769, 0.874, -7.25], [-9.235, -1.773, -7.239], [-4.609, 0.893, -7.242], [-6.148, 3.556, -7.23], [-7.682, 0.889, -7.228], [-1.538, 0.887, -5.356], [-9.231, -1.774, -5.347], [-10.767, 0.882, -5.354], [-6.15, 3.554, -5.342], [-7.688, 0.89, -5.341], [-3.077, 3.554, -5.358], [-4.613, 0.889, -5.349], [-10.768, -0.889, -4.723], [-7.69, -0.887, -4.721], [-9.23, 1.775, -4.724], [-4.612, -0.886, -4.723], [-6.149, 1.777, -4.72], [-1.539, 4.439, -4.728], [-3.074, 1.777, -4.727], [-10.765, -0.888, -2.836], [-7.69, -0.888, -2.836], [-9.227, 1.776, -2.836], [-4.614, -0.888, -2.836], [-6.152, 1.776, -2.836], [-1.538, 4.44, -2.836], [-3.076, 1.776, -2.836], [-9.227, 0.0, -2.205], [-6.152, 0.0, -2.205], [-7.69, 2.664, -2.205], [-3.076, 0.0, -2.205], [-4.614, 2.664, -2.205], [0.0, 0.0, -2.205], [-1.538, 2.664, -2.205], [-9.227, 0.0, -0.312], [-6.152, 0.0, -0.312], [-7.69, 2.664, -0.312], [-3.076, 0.0, -0.312], [-4.614, 2.664, -0.312], [0.0, 0.0, -0.312], [-1.538, 2.664, -0.312], [-10.765, -0.888, 0.312], [-7.69, -0.888, 0.312], [-9.227, 1.776, 0.312], [-4.614, -0.888, 0.312], [-6.152, 1.776, 0.312], [-1.538, 4.44, 0.312], [-3.076, 1.776, 0.312], [-10.765, -0.888, 2.199], [-7.69, -0.888, 2.199], [-9.227, 1.776, 2.199], [-4.614, -0.888, 2.199], [-6.152, 1.776, 2.199], [-1.538, 4.44, 2.199], [-3.076, 1.776, 2.199], [-1.538, 0.888, 2.83], [-9.227, -1.776, 2.83], [-10.765, 0.888, 2.83], [-6.152, 3.552, 2.83], [-7.69, 0.888, 2.83], [-3.076, 3.552, 2.83], [-4.614, 0.888, 2.83], [-1.537, 0.887, 4.722], [-9.229, -1.781, 4.725], [-10.766, 0.886, 4.728], [-6.156, 3.546, 4.724], [-7.694, 0.881, 4.727], [-3.076, 3.551, 4.722], [-4.618, 0.886, 4.72], [-10.763, -0.891, 5.35], [-7.693, -0.896, 5.353], [-9.229, 1.771, 5.354], [-4.617, -0.891, 5.34], [-6.157, 1.77, 5.349], [-1.54, 4.441, 5.346], [-3.078, 1.772, 5.341], [-4.614, -0.891, 7.219], [-3.078, 1.772, 7.224], [-1.544, 4.449, 7.235], [-6.155, 1.766, 7.237], [-10.756, -0.888, 7.245], [-9.23, 1.772, 7.249], [-7.692, -0.9, 7.246], [-1.542, 2.669, 7.834], [-4.613, 2.667, 7.851], [-3.094, -0.001, 7.874], [-6.146, -0.019, 7.864], [-10.766, 2.659, 7.876], [-7.694, 2.648, 7.885], [-9.214, 0.006, 7.886], [-1.53, 2.684, 9.722], [-4.606, 2.662, 9.728], [-3.109, 0.005, 9.772], [-6.135, -0.036, 9.755], [-0.004, 5.336, 9.789], [-7.693, 2.638, 9.799], [-9.199, 0.025, 9.805], [-3.068, 1.79, 10.385], [0.008, 1.8, 10.302], [-6.126, 1.742, 10.318], [-1.568, 4.456, 10.373], [-7.661, -0.907, 10.377], [-4.614, -0.927, 10.513], [-9.24, 1.807, 10.573], [-2.572, 2.296, 12.632], [-5.15, 1.411, 12.716], [-10.617, -0.325, 12.842], [-9.742, 2.258, 12.954], [-2.088, -0.327, 12.937], [-4.748, 4.117, 12.955], [-7.502, -1.454, 13.008], [-8.126, 0.978, 14.52], [-3.167, 2.435, 15.123], [-0.805, 3.697, 14.986], [-5.873, 2.456, 15.128], [-5.238, -0.246, 15.49], [-10.58, -1.786, 15.423], [-7.918, -1.745, 16.796], [-2.476, -0.343, 16.823], [-7.256, 0.881, 17.132], [-1.532, 2.178, 17.297], [-4.867, 2.196, 17.704], [-10.001, 0.919, 17.394], [-5.496, -0.592, 19.048], [-10.692, -1.907, 18.914], [-3.105, 0.801, 19.237], [-8.212, -0.59, 19.415], [-2.181, 3.392, 19.675], [-7.632, 2.046, 19.753], [-4.888, 1.99, 20.993], [-10.278, 0.669, 21.093], [-3.98, -0.749, 21.416], [-9.642, -2.001, 21.431], [-1.631, 0.602, 21.737], [-7.195, -0.735, 21.954]]}}, {"contact_face": "(110)", "contact_strains_percent": [1.5, -6.8], "area_angstrom2": 24.6, "formula": "C24Rh9Si27Sn11", "electron_barrier_eV": 1.57, "hole_barrier_eV": 1.57, "interface_energy_J_per_m2": 1.35, "rough_electron_barrier_at_the_opposite_face_eV": 1.42, "k_mesh": [6, 6, 1], "largest_force_eV_per_angstrom": 0.062, "relaxation_settled": true, "thickest_mixed_layer_angstrom": 0.0, "contact_atoms": 20, "contact_atoms_over_3.6_angstrom_from_the_semiconductors": 12, "structure_from_the_learned_potential": {"lattice_angstrom": [[0.0, 5.327, 0.0], [-4.614, -2.664, 0.0], [-0.375, 2.192, 37.24]], "species": ["Sn", "Sn", "Rh", "Rh", "Si", "Si", "Si", "C", "C", "C", "Si", "Si", "Si", "C", "C", "C", "Si", "Si", "Si", "C", "C", "C", "Si", "Si", "Si", "C", "C", "C", "Si", "Si", "Si", "C", "C", "C", "Si", "Si", "Si", "C", "C", "C", "Si", "Si", "Si", "C", "C", "C", "Si", "Si", "Si", "C", "C", "C", "Si", "Si", "Si", "Rh", "Rh", "Rh", "Sn", "Sn", "Sn", "Sn", "Rh", "Rh", "Sn", "Sn", "Sn", "Sn", "Rh", "Rh", "Sn"], "cartesian_positions_angstrom": [[-4.533, -0.805, -13.147], [-1.595, -0.796, -13.152], [-0.004, 0.02, -11.109], [-1.53, 2.685, -11.108], [-3.074, 1.535, -9.766], [-4.432, -0.774, -9.745], [-1.722, -0.772, -9.745], [-3.076, 1.763, -7.879], [-4.608, -0.884, -7.871], [-1.544, -0.885, -7.871], [-3.076, 3.542, -7.252], [-1.537, 0.89, -7.247], [-4.615, 0.89, -7.246], [-1.536, 0.889, -5.35], [-3.076, -1.78, -5.353], [-4.615, 0.889, -5.35], [-4.613, -0.888, -4.725], [-1.539, 4.439, -4.725], [-3.076, 1.775, -4.724], [-4.614, -0.888, -2.836], [-1.538, 4.44, -2.836], [-3.076, 1.776, -2.836], [-3.076, 0.0, -2.205], [0.0, 0.0, -2.205], [-1.538, 2.664, -2.205], [-3.076, 0.0, -0.312], [0.0, 0.0, -0.312], [-1.538, 2.664, -0.312], [-4.614, -0.888, 0.312], [-1.538, 4.44, 0.312], [-3.076, 1.776, 0.312], [-4.614, -0.888, 2.199], [-1.538, 4.44, 2.199], [-3.076, 1.776, 2.199], [-1.538, 0.888, 2.83], [-3.076, -1.776, 2.83], [-4.614, 0.888, 2.83], [-1.537, 0.889, 4.725], [-3.076, -1.775, 4.726], [-4.612, 0.889, 4.725], [-4.614, -0.886, 5.353], [-1.537, 4.441, 5.35], [-3.075, 1.776, 5.351], [-1.535, 4.442, 7.238], [-3.074, 1.774, 7.24], [-4.615, -0.883, 7.244], [-4.609, 2.664, 7.87], [-3.07, -0.002, 7.876], [-1.546, 2.671, 7.871], [-4.604, 2.673, 9.765], [-3.072, -0.01, 9.776], [-1.573, 2.68, 9.776], [-0.025, 1.794, 10.352], [-1.51, -0.861, 10.458], [-3.09, 1.752, 10.471], [-1.007, 2.585, 12.348], [-1.192, -0.075, 12.724], [-3.4, 1.435, 12.778], [-3.448, -1.31, 13.162], [-0.368, 3.974, 14.902], [-1.859, 1.338, 14.909], [-3.438, -1.326, 16.29], [-1.143, 2.672, 17.12], [-1.119, 0.006, 17.293], [-3.438, 1.331, 18.012], [-0.289, 1.342, 19.511], [-1.968, 3.993, 19.514], [-3.436, 1.344, 20.991], [-1.148, -0.004, 21.794], [-1.11, 2.659, 21.748], [-3.437, -1.315, 22.813]]}, "structure_relaxed_in_r2scan": {"lattice_angstrom": [[0.0, 5.327, 0.0], [-4.614, -2.664, 0.0], [-0.485, 2.327, 37.354]], "species": ["Sn", "Sn", "Rh", "Rh", "Si", "Si", "Si", "C", "C", "C", "Si", "Si", "Si", "C", "C", "C", "Si", "Si", "Si", "C", "C", "C", "Si", "Si", "Si", "C", "C", "C", "Si", "Si", "Si", "C", "C", "C", "Si", "Si", "Si", "C", "C", "C", "Si", "Si", "Si", "C", "C", "C", "Si", "Si", "Si", "C", "C", "C", "Si", "Si", "Si", "Rh", "Rh", "Rh", "Sn", "Sn", "Sn", "Sn", "Rh", "Rh", "Sn", "Sn", "Sn", "Sn", "Rh", "Rh", "Sn"], "cartesian_positions_angstrom": [[-4.533, -0.959, -13.208], [-1.56, -0.892, -13.216], [-0.042, 0.006, -11.094], [-1.497, 2.658, -11.106], [-3.079, 1.582, -9.775], [-4.416, -0.79, -9.744], [-1.723, -0.806, -9.748], [-3.077, 1.763, -7.88], [-4.605, -0.884, -7.868], [-1.548, -0.886, -7.87], [-3.076, 3.543, -7.243], [-1.537, 0.889, -7.248], [-4.616, 0.888, -7.246], [-1.537, 0.89, -5.352], [-3.075, -1.78, -5.349], [-4.616, 0.889, -5.35], [-4.614, -0.888, -4.725], [-1.537, 4.44, -4.725], [-3.077, 1.775, -4.724], [-4.614, -0.888, -2.836], [-1.538, 4.44, -2.836], [-3.076, 1.776, -2.836], [-3.076, 0.0, -2.205], [0.0, 0.0, -2.205], [-1.538, 2.664, -2.205], [-3.076, 0.0, -0.312], [0.0, 0.0, -0.312], [-1.538, 2.664, -0.312], [-4.614, -0.888, 0.312], [-1.538, 4.44, 0.312], [-3.076, 1.776, 0.312], [-4.614, -0.888, 2.199], [-1.538, 4.44, 2.199], [-3.076, 1.776, 2.199], [-1.538, 0.888, 2.83], [-3.076, -1.776, 2.83], [-4.614, 0.888, 2.83], [-1.533, 0.886, 4.723], [-3.072, -1.778, 4.726], [-4.608, 0.887, 4.723], [-4.61, -0.888, 5.349], [-1.532, 4.436, 5.347], [-3.068, 1.773, 5.35], [-1.532, 4.436, 7.234], [-3.069, 1.773, 7.24], [-4.614, -0.885, 7.239], [-4.608, 2.662, 7.861], [-3.066, -0.006, 7.87], [-1.54, 2.667, 7.875], [-4.606, 2.669, 9.744], [-3.072, -0.013, 9.759], [-1.574, 2.674, 9.796], [-0.011, 1.78, 10.336], [-1.511, -0.855, 10.44], [-3.11, 1.743, 10.466], [-1.047, 2.61, 12.283], [-1.281, -0.04, 12.698], [-3.464, 1.508, 12.767], [-3.501, -1.271, 13.171], [-0.442, 3.992, 14.877], [-1.96, 1.365, 14.904], [-3.523, -1.292, 16.271], [-1.245, 2.694, 17.143], [-1.162, 0.024, 17.244], [-3.503, 1.34, 18.003], [-0.362, 1.348, 19.483], [-2.032, 4.025, 19.491], [-3.514, 1.362, 21.008], [-1.248, 0.014, 21.917], [-1.164, 2.673, 21.676], [-3.513, -1.328, 22.781]]}}], "notes_on_the_results": {"notes": ["the search could add or remove atoms at the chemical potentials given, as if from a reservoir, and the interface energy includes what that gained; had the two crystals been their only source, with pure elements left over, the same cells would give 2.25 J/m², or less if those elements reacted in turn"]}, "run_times": ["structure search with the learned potential PET-MAD, 4 runs (71 to 176 atoms): 417 to 795 s each on 16 vCPUs (AMD EPYC).", "r²SCAN relaxation in our DFT code, 3 runs (71 to 176 atoms): 298 to 345 s each on 16 vCPUs (Intel Xeon).", "r²SCAN single point in our DFT code (149 atoms): 553 s on 16 vCPUs (AMD EPYC).", "r²SCAN single point in our DFT code, 2 runs (71 to 176 atoms): 60 to 245 s each on 16 vCPUs (AMD EPYC)."]}